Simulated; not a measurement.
{"formula": "Ba4SbPO", "space_group": "I4mm", "property": "spin–orbit splittings at the band edges", "method": {"name": "r²SCAN with spin–orbit coupling", "program": "dft", "known_error": "In our tests on 11 semiconductors with no atom heavier than tellurium, r²SCAN's split-off energies were typically 5% under the measured ones (in Carrier and Wei, arXiv:cond-mat/0403409), while its gaps are usually too narrow, and its spin splittings have had only one test against measurement (Sakano et al., arXiv:1205.3005)."}, "notes": ["The bands, and so the gap, were made self-consistent with spin–orbit coupling, with no atom moved.", "Coordinates of k are in the reciprocal axes of the conventional cell.", "The remaining notes are on the crystal's structure and ground state.", "Without spin–orbit coupling, a narrow gap in r²SCAN+rVV10 of a compound of Sb, Te, Hg or Tl can be too wide as well as too narrow.", "With spin–orbit coupling a gap in r²SCAN+rVV10 is usually too narrow, so it needn't be nearer the real one than the gap without."], "values": {"r²SCAN_gap_without_the_coupling_eV": 0.94, "r²SCAN_gap_with_the_coupling_eV": 0.83, "valence_top_at": "zone-boundary point k = (0, 0, 1)", "conduction_bottom_at": "zone-boundary point k = (0, 0, 1)", "valence_spin_splitting_meV": 0, "valence_spin_splitting_coefficient_α_eV_Å": "under 0.05", "conduction_spin_splitting_meV": 0, "conduction_spin_splitting_coefficient_α_eV_Å": "under 0.05"}, "structure": {"cell": {"a": 5.131, "c": 18.069}, "sites": [["Ba", "2a", 0, 0, 0], ["Ba", "2a", 0, 0, 0.3591], ["Ba", "4b", 0, 0.5, 0.1623], ["Sb", "2a", 0, 0, 0.8057], ["P", "2a", 0, 0, 0.536], ["O", "2a", 0, 0, 0.1414]], "relaxed_in": "r²SCAN+rVV10", "starting_structure": "a calculated one from the Alexandria database"}, "ground_state": {"method": "r²SCAN+rVV10", "program": "dft", "energy_above_hull_meV_per_atom": 2, "magnetic_order": "none"}, "notes_on_the_results": {"notes": ["Without the coupling, neither edge is a threefold level that lies clear of the other bands, so no split-off energy is given.", "Spins at the valence edge: the band's two branches lie within 1 meV of each other. Near the zone-boundary point k = (0, 0, 1) they have no splitting that is linear in k, or one with a coefficient under 0.05 eV Å. The fit gives about 0.008, which is too small to be resolved here.", "Spins at the conduction edge: the band's two branches lie within 1 meV of each other. Near the zone-boundary point k = (0, 0, 1) they have no splitting that is linear in k, or one with a coefficient under 0.05 eV Å. The fit gives about 0.024, which is too small to be resolved here."]}, "run_times": {"this_property": ["r²SCAN single point, 2 runs (7 atoms): 9 s (75 k-points) and 14 s (200 k-points) on 4 vCPUs (AMD EPYC).", "r²SCAN single point with band energies, 2 runs (7 atoms, 100 k-points): 11 s (bands at 3 k-points) and 23 s (bands at 60 k-points) on 4 vCPUs (AMD EPYC).", "r²SCAN+SOC single point with band energies (7 atoms, 64 k-points, with a search for the band edges over many further k-points): 26 s on 16 vCPUs (AMD EPYC).", "Together these used 11 vCPU-minutes."]}}